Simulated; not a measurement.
{"film": "borophosphosilicate glass with three B and two P to 14 Si", "guest": "Mn", "charge": "0", "method": "Plane-wave PAW DFT in our DFT code, at Γ, in fixed periodic cells with one added atom of the guest. Many starts were proposed by a learned potential, and r²SCAN found every structure here, with a cutoff of 330 eV, coarse grids and a held total spin. Energies are single points at those structures, with a free spin and the program's search for lower electronic states, in r²SCAN, r²SCAN+rVV10 and PBEsol at 570 eV, and in HSE06 and DD-PBE0 at 510 eV. (The cutoffs are smooth, and the program's warnings quote their upper ends, 10% higher.) Another method may prefer another site, spin or path than r²SCAN's. DD-PBE0 is PBE0 with 1/ε∞ of exact exchange, here 0.46. A full shell with a wide gap was tested for a magnetic state only in r²SCAN. There is no spin–orbit coupling, and no thermal or zero-point term. A cell's highest filled and lowest empty Kohn–Sham levels are given where they lie at the guest, shifted for its images, which can put them outside the gap.", "cells": "The film is modelled by 5 periodic cells, with no surface, which were chosen from 12 for a low energy and a wide gap. Each was built from chosen groups, with no dangling bond, by Wooten, Winer and Weaire's bond switching on our own rough springs, at a chosen 2.18 g/cm³, so its chemistry is assumed, and a deposited film has more defects. The learned potential PET-MAD-S 1.6 then relaxed each, with or without a brief anneal, and kept whichever of 40 or more local disturbances lowered it, and r²SCAN+rVV10 relaxed it to zero stress. This record uses 2 of them.", "check_against_measurements": "This film and charge haven't been checked. In the method's main check, which it missed, singly charged ions' barriers in SiO₂ and As₂Se₃ were about a quarter too low. Six looser comparisons were from 56% too low to 31% too high, and four disputed or doubtful measurements were missed by factors of 2 to 9.", "known_errors": "Cells' barriers scatter by a median 21% of their mean. A missed chain leaves a barrier too high, and a missed site too low. Searched twice as hard from another seed, 11 barriers under 2.8 eV moved by a mean of 7% (37% at worst). Higher ones are usually too high: 11 moved by a mean of 12% (39% at worst), mostly downwards. The RPA, at r²SCAN's structures, differed from 113 full shells' barriers by a mean of 4%, and VASP's r²SCAN from 14 barriers by 1%. In cells four times as large, 9 barriers at charge +1 moved by a mean of 1.4%, and 3 other saddles weren't found again. Real films have rarer and deeper traps, and other defects, than a few small cells do.", "film_alone": {"atoms_in_a_cell": {"Si": 28, "B": 6, "P": 4, "O": 75}, "density_g_per_cm3": 2.26, "r²SCAN_permittivity_at_Γ_as_a_median_of_three_cells": {"static": 3.95, "optical": 2.19}, "gap_at_Γ_eV": {"r²SCAN": 5.89, "r²SCAN+rVV10": 5.76, "PBEsol": 5.25, "HSE06": 7.01, "DD-PBE0": 9.91}}, "definitions": "A cell's barrier is the highest top on the lowest chain of hops found that takes the guest from its lowest site to a site at least 10 Å away, and counts from the lowest site. The search, in r²SCAN, pulled the guest from the low sites in many directions, ran elastic bands between some of them, converged the saddles that mattered, and relaxed to both sides of each. The other methods were run only at the first site and r²SCAN's one or two highest tops, so they can miss their own highest. It's that atom's own barrier, with no field and no other defect. The charge is the whole cell's, and the barrier has no correction for its images. The film's strain energy is that of its atoms as they stand, with the guest taken away, over the untouched film. Its lasting change compares the last site with the first, each emptied and relaxed. Two of the film's atoms count as bonded up to 0.33 Å over their covalent radii's sum, unless both are Si, Ge, B or P and they share two or more N, O or C neighbours. A bond is listed as broken or made only if their distance also changes by over 0.5 Å, and a metal's contacts with metals, Si or Ge aren't listed.", "this_charge's_mean_energy_over_the_stablest_at_mid-gap_eV": {"r²SCAN": 0.0, "HSE06": 0.13}, "mean_barrier_eV": {"r²SCAN": 2.68, "r²SCAN+rVV10": 2.69, "PBEsol": 2.5, "HSE06": 2.67, "DD-PBE0": 2.88}, "methods_spread_percent_of_r²SCAN's": 14, "methods_agree_on_the_cells'_order": true, "rates": {"about": "log₁₀ of the rate a second of such a move, from each method's mean barrier, with an assumed prefactor of 10¹³ a second, no field, and the film and the charge unchanged. An error of 0.2 eV is 1.5 powers of ten at 400 °C.", "100 °C": {"r²SCAN": -23.2, "r²SCAN+rVV10": -23.3, "PBEsol": -20.8, "HSE06": -23.1, "DD-PBE0": -25.9, "r²SCAN's_slowest_and_fastest_cells": [-30.2, -16.2]}, "400 °C": {"r²SCAN": -7.1, "r²SCAN+rVV10": -7.1, "PBEsol": -5.7, "HSE06": -7.0, "DD-PBE0": -8.6, "r²SCAN's_slowest_and_fastest_cells": [-10.9, -3.2]}}, "by_cell": {"cell 1": {"search": "7 paths that a learned potential proposed, 181 pulls (17 of them drawing together atoms of the film that had lost a bond) and 16 bands met 128 sites and 27 converged saddles, in 13,758 force calls, of which the last 4,200 gained little or nothing.", "barrier_eV": {"r²SCAN": 2.16, "r²SCAN+rVV10": 2.17, "PBEsol": 2.03, "HSE06": 2.16, "DD-PBE0": 2.4}, "r²SCAN": {"lowest_site": {"film's_bonds_changed": {"broken": {"P–O": 1}, "made": {"B–O": 2}}, "neighbours_Å": "O 1.94, O 1.95, O 2.32, O 2.36, O 2.57", "guest's_Bader_charge_e": 1.58, "cell's_moment_μB": 5.0, "guest's_Hirshfeld_moment_μB": 4.63, "lowest_empty_level": {"over_the_film's_valence_edge_eV": 4.0, "share_on_the_guest": 0.9}, "film's_strain_energy_eV": 7.05, "atoms_within_3.6_Å_of_the_guest_xyz": "O 0.05 -1.48 1.26; O -0.67 1.50 -1.05; O 2.06 -0.81 -0.70; O 0.00 -1.28 -1.98; O -2.15 -1.24 -0.67; O 2.63 1.38 0.44; Si 1.61 -1.45 -2.13; Si -1.60 -1.41 -2.19; P -0.03 -2.98 1.16; Si 3.31 -0.01 -0.02; P -1.24 2.63 -1.86"}, "highest_top": {"distance_from_the_lowest_site_Å": 10.6, "film's_bonds_changed_since_then": "none", "neighbours_Å": "O 1.93, O 2.03, O 2.15", "guest's_Bader_charge_e": 1.52, "cell's_moment_μB": 5.0, "guest's_Hirshfeld_moment_μB": 4.66, "lowest_empty_level": {"over_the_film's_valence_edge_eV": 3.29, "share_on_the_guest": 0.91}, "film's_strain_energy_eV": 7.42, "atoms_within_3.6_Å_of_the_guest_xyz": "O 1.54 0.82 0.84; O -0.93 -0.40 -1.76; O 1.81 -0.86 -0.79; B 2.68 -0.21 0.29; O -2.65 -1.28 -0.02; O 0.04 1.85 -2.29; P 1.09 2.04 1.88; Si -0.13 0.43 -3.00; Si -2.11 -1.58 -1.55; O 0.81 -2.74 1.39; O 2.92 -1.14 1.32; Si 2.06 -1.39 -2.32; O 1.27 -0.31 -3.25"}, "hops": [{"top_eV": 1.82, "neighbours_at_the_top_Å": "O 1.98, O 2.10, O 2.15, O 2.57", "next_site_eV": 1.25, "neighbours_there_Å": "O 2.02, O 2.09, O 2.19, O 2.26, O 2.35", "guest_moves_Å": 3.7, "film's_largest_move_Å": 0.9, "lesser_sites_passed": 1}, {"top_eV": 1.65, "neighbours_at_the_top_Å": "O 2.10, O 2.14, O 2.14, O 2.15, O 2.47", "next_site_eV": 0.71, "neighbours_there_Å": "O 2.02, O 2.22, O 2.33, P 2.57", "guest_moves_Å": 6.5, "film's_largest_move_Å": 1.0, "lesser_sites_passed": 2}, {"top_eV": 2.16, "neighbours_at_the_top_Å": "O 1.93, O 2.03, O 2.15", "next_site_eV": 1.78, "neighbours_there_Å": "O 2.05, O 2.08, O 2.15, O 2.16", "guest_moves_Å": 5.0, "film's_largest_move_Å": 1.3, "lesser_sites_passed": 3}], "film's_bonds_changed_at_the_end": "none", "lasting_change_in_the_film_eV": 0.0}}, "cell 2": {"search": "5 paths that a learned potential proposed, 606 pulls (66 of them drawing together atoms of the film that had lost a bond) and 17 bands met 184 sites and 53 converged saddles, in 35,016 force calls, of which the last 15,103 gained little or nothing.", "barrier_eV": {"r²SCAN": 3.2, "r²SCAN+rVV10": 3.21, "PBEsol": 2.97, "HSE06": 3.18, "DD-PBE0": 3.35}, "r²SCAN": {"lowest_site": {"film's_bonds_changed": {"broken": {"P–O": 1}}, "neighbours_Å": "O 1.92, O 1.92, O 2.01", "guest's_Bader_charge_e": 1.51, "cell's_moment_μB": 5.0, "guest's_Hirshfeld_moment_μB": 4.6, "highest_filled_level": {"over_the_film's_valence_edge_eV": 2.25, "share_on_the_guest": 0.48}, "lowest_empty_level": {"over_the_film's_valence_edge_eV": 5.42, "share_on_the_guest": 0.68}, "film's_strain_energy_eV": 6.62, "atoms_within_3.6_Å_of_the_guest_xyz": "O -0.80 1.73 0.21; O 1.72 0.22 -0.83; O -0.56 -1.60 -1.08; O -2.32 -1.20 1.59; P -0.53 3.01 -0.64; P 0.16 -2.31 -2.18; Si 2.41 -0.40 -2.08; O 1.11 2.99 -0.92; O 1.62 -1.87 -2.41; O -0.92 2.51 -2.20"}, "highest_top": {"distance_from_the_lowest_site_Å": 4.7, "film's_bonds_changed_since_then": {"broken": {"Si–O": 1, "P–O": 1}, "made": {"Si–O": 1, "P–O": 1}}, "neighbours_Å": "O 1.94, O 2.02, O 2.16, O 2.30, O 2.60", "guest's_Bader_charge_e": 1.51, "cell's_moment_μB": 5.0, "guest's_Hirshfeld_moment_μB": 4.6, "highest_filled_level": {"over_the_film's_valence_edge_eV": 1.6, "share_on_the_guest": 0.5}, "lowest_empty_level": {"over_the_film's_valence_edge_eV": 4.57, "share_on_the_guest": 0.83}, "film's_strain_energy_eV": 8.69, "atoms_within_3.6_Å_of_the_guest_xyz": "O 1.63 0.60 -0.86; O -1.33 -0.99 1.14; O -0.41 1.41 -1.59; O 1.19 -1.69 1.02; B 1.03 1.56 -1.53; O 0.37 0.13 2.57; Si 0.01 -1.46 2.21; B 2.54 -1.39 1.06; P -2.46 -2.22 0.83; O 2.95 -0.25 1.70; O -1.27 -3.20 0.36; Si -1.71 2.18 -2.19; O -3.08 -1.66 -0.61"}, "hops": [{"top_eV": 1.73, "neighbours_at_the_top_Å": "O 1.90, O 1.93, O 2.07, P 2.52", "next_site_eV": 1.05, "neighbours_there_Å": "O 1.91, O 2.08, O 2.10, O 2.35, O 2.37", "guest_moves_Å": 4.2, "film's_largest_move_Å": 3.1, "lesser_sites_passed": 4}, {"top_eV": 3.2, "neighbours_at_the_top_Å": "O 1.94, O 2.02, O 2.16, O 2.30, O 2.60", "next_site_eV": 1.27, "neighbours_there_Å": "O 1.90, O 2.00, O 2.06, O 2.58", "guest_moves_Å": 5.5, "film's_largest_move_Å": 1.1, "lesser_sites_passed": 3}, {"top_eV": 2.14, "top_is": "the highest point of a pull or a band, as no saddle converged", "neighbours_at_the_top_Å": "O 1.89, O 1.96, O 2.09, O 2.60", "next_site_eV": 1.11, "neighbours_there_Å": "O 1.89, O 2.00, O 2.11, O 2.56, O 2.61", "guest_moves_Å": 0.3, "film's_largest_move_Å": 1.1}, {"top_eV": 2.62, "top_is": "the highest point of a pull or a band, as no saddle converged", "neighbours_at_the_top_Å": "O 2.03, O 2.06, O 2.10, O 2.48, O 2.53", "next_site_eV": 0.21, "neighbours_there_Å": "O 1.91, O 1.95, O 2.28, O 2.30", "guest_moves_Å": 0.6, "film's_largest_move_Å": 3.6, "lesser_sites_passed": 2}, {"top_eV": 1.14, "neighbours_at_the_top_Å": "O 2.03, O 2.13, O 2.18, O 2.24, O 2.35", "next_site_eV": 0.53, "neighbours_there_Å": "O 2.03, O 2.06, O 2.29, O 2.34, O 2.44, O 2.48", "guest_moves_Å": 0.9, "film's_largest_move_Å": 3.2, "lesser_sites_passed": 2}, {"top_eV": 3.0, "neighbours_at_the_top_Å": "O 1.92, O 2.25, O 2.27, O 2.37", "next_site_eV": 2.32, "neighbours_there_Å": "O 1.93, O 2.18, O 2.19, O 2.40, O 2.64", "guest_moves_Å": 3.9, "film's_largest_move_Å": 1.4, "lesser_sites_passed": 2}], "film's_bonds_changed_at_the_end": {"broken": {"Si–O": 1, "P–O": 1}, "made": {"Si–O": 2, "B–O": 1, "P–O": 1}}, "lasting_change_in_the_film_eV": 5.69}}}, "doubts": ["Some of these results are doubtful; see the notes after them."], "notes_on_the_results": {"doubts": ["In cell 2 the guest leaves the film damaged, so a lower way probably exists, which may be a collective one."]}, "run_times": ["further relaxations at one charge, in r²SCAN at the searches' cutoff, in our DFT code, 2 runs (114 atoms): 202 to 221 s each on one H100.", "a stretch of the search for hops, in r²SCAN at the searches' cutoff, in our DFT code, 5 runs (114 atoms): 792 to 3,401 s each on one H100.", "searches for saddles and their ends with a learned potential, and not DFT, 4 runs (114 atoms): 150 to 373 s each on one shared H100.", "saddles from proposed paths, in r²SCAN at the searches' cutoff, in our DFT code, 2 runs (114 atoms): 270 to 436 s each on one H100.", "bands that could complete a lower chain, in r²SCAN at the searches' cutoff, in our DFT code, 2 runs (114 atoms): 50 to 125 s each on one H100.", "single points in r²SCAN, with the search for lower states, in our DFT code, 7 runs (113 to 114 atoms): 156 to 801 s each on 8 vCPUs (AMD EPYC 9755).", "single points in r²SCAN, then r²SCAN+rVV10, then PBEsol, with the search for lower states, in our DFT code, 5 runs (114 atoms): 199 to 307 s each on 8 vCPUs (AMD EPYC 9755).", "single points in HSE06, then DD-PBE0, with the search for lower states, in our DFT code, 5 runs (114 atoms): 29 to 46 s each on one H100.", "relaxations of the film with the guest taken out, in r²SCAN at the searches' cutoff, in our DFT code, 2 runs (113 atoms): 550 to 1,106 s each on 4 vCPUs (AMD EPYC 9755)."]}